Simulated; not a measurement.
{"formula": "Cs2PbTa2O7", "space_group": "Imm2", "property": "relaxed structure and formation energy", "method": {"name": "r²SCAN", "program": "dft", "known_error": "On oxides and halides in our tests, it missed measured formation enthalpies by 0.07 eV per atom and volumes by 1% on average. Its competing phases and elements may have used any of our builds. Put on one zero, their energies agreed within 0.13 meV per atom in nine of ten, but about one magnetic run in fifty ended in another state."}, "notes": ["A learned potential took the relaxation's first steps, and DFT finished it. No distortion of lower symmetry was looked for, except any that an order of spins or orbitals brings, so the crystal may be unstable against one.", "The values with spin–orbit coupling rest on a further run, with no atom moved. All the others leave it out. In our tests on four compounds of Pb, formation energies lay 0.12 eV per atom below measured enthalpies on average without the coupling, and 0.03 below with it.", "The hull is built from a list of measured and predicted phases of these elements, in the same method. Most of those were relaxed by a learned potential and then loosely by DFT, which in a few left the potential's cell as it was.", "In our tests the cohesive energies of 22 transition metals missed by 0.4 eV per atom on average, and a compound carries its elements' errors in proportion.", "Without spin–orbit coupling, which lowers free atoms of Tl, Pb, Bi and Po, the cohesive energy is too high.", "A label such as O1 counts that element's sites, in the structure's order.", "The formation energy is relative to bcc Cs, fcc Pb, bcc Ta and O₂ molecules.", "Our list of phases has no other structure of this formula, so none was compared.", "In a wide-gap oxide of Ti, V, Nb, Ta, Mo or W, the gap in r²SCAN is typically 0 to 15% below the measured edge of absorption, by our tests."], "structure": {"cell": {"a": 4.014, "b": 24.018, "c": 4.101}, "sites": [["Cs", "4d", 0, 0.1911, 0], ["Pb", "2a", 0, 0, 0.0716], ["Ta", "4d", 0, 0.4122, 0.0178], ["O", "2b", 0, 0.5, 0.9483], ["O", "4d", 0, 0.0805, 0.4734], ["O", "4d", 0, 0.3356, 0.9882], ["O", "4d", 0, 0.4174, 0.4805]], "relaxed_in": "r²SCAN", "before_relaxation": {"source": "a guess, made by putting other elements into another crystal's structure, and relaxing or resizing it with learned potentials", "space_group": "Imm2", "cell": {"a": 4.009, "b": 24.117, "c": 4.086}, "sites": [["Cs", "4d", 0, 0.1912, 0], ["Pb", "2a", 0, 0, 0.0721], ["Ta", "4d", 0, 0.4124, 0.018], ["O", "2b", 0, 0.5, 0.9522], ["O", "4d", 0, 0.0803, 0.4771], ["O", "4d", 0, 0.3359, 0.9897], ["O", "4d", 0, 0.4177, 0.4841]]}}, "values": {"formation_energy_eV_per_atom": -2.572, "energy_above_hull_meV_per_atom": 18, "cohesive_energy_eV_per_atom": 5.9, "band_gap_eV": 3.27, "gap_is_direct": false, "least_direct_gap_eV": 3.88, "density_g_per_cm3": 7.95, "volume_Å3_per_atom": 16.48, "magnetic_order": "none", "formation_energy_with_spin_orbit_eV_per_atom": -2.542, "band_gap_with_spin_orbit_eV": 3.24, "least_direct_gap_with_spin_orbit_eV": 3.76, "dimensions_of_bonding": 3, "is_polar": true, "nearest_neighbours_Å": {"Ta–O": 1.84, "Pb–O": 2.53, "Cs–O": 2.91}, "neighbours": {"Cs": "9 O at 2.91 to 3.47 Å", "Pb": "8 O (2 at 2.53, 2 at 2.54 and 4 at 2.85 Å) [2 more O at 3.12 Å]", "Ta": "6 O at 1.84 to 2.21 Å [TaO₆ octahedron, uneven bonds, angles 79 to 98°]", "O1": "2 Ta at 2.13 Å (165° apart) and 2 Pb at 2.53 Å", "O2": "2 Ta at 2.02 Å (166° apart), 1 Pb at 2.54 Å and 2 Cs at 3.29 and 3.42 Å", "O3": "1 Ta at 1.84 Å and 5 Cs (2 at 2.91, 2 at 2.97 and 1 at 3.47 Å)", "O4": "2 Ta at 1.90 and 2.21 Å (173° apart), 2 Pb at 2.85 Å and 2 Cs at 3.29 Å"}, "shortest_distances_of_other_pairs_Å": {"Pb–Ta": 3.44, "Cs–Ta": 3.75}, "lowest_mixture_of_other_formulas": [{"formula": "Cs8Ta6O19", "space_group": "I4/m", "share_of_atoms": 0.688, "formation_energy_eV_per_atom": -2.771, "structure_is_from": "the Materials Project"}, {"formula": "Pb14Ta10O39", "space_group": "Amm2", "share_of_atoms": 0.263, "formation_energy_eV_per_atom": -2.374, "structure_is_by_analogy": true}, {"formula": "PbO", "space_group": "P4/nmm", "share_of_atoms": 0.05, "formation_energy_eV_per_atom": -1.248, "structure_is_from": "the Materials Project"}], "energy_above_that_mixture_meV_per_atom": 18}, "notes_on_the_results": {"notes": ["Through its 8 O, Pb shares faces with 2 Pb and 4 Ta, and corners with 4 Ta. Through its 6 O, Ta shares faces with 2 Pb, and corners with 2 Pb and 5 Ta (Ta–O–Ta 165 to 173°). That count leaves out Cs.", "The strongest bonds, judged by their lengths, form a three-dimensional network, which would be layers without the Cs–O bonds of 3.47 Å or more.", "The relaxed crystal is itself among the listed phases, one built by analogy with a form of Cs₂SrTa₂O₇.", "No moments survive from a start with parallel spins.", "The band gap is indirect, from the zone-boundary point k = (0, 0.5, 0.5) to Γ. The least direct gap lies at a point near k = (0.08, 0.83, 0.02). Here k is in the reciprocal axes of the conventional cell."]}, "run_times": {"relaxation_and_ground_state": ["The learned potential PET-MAD, first guess at the structure, which DFT may not use (12 atoms): 14 s on 4 vCPUs (Intel Xeon).", "r²SCAN single point, 3 runs (12 atoms): from 6 s (35 k-points) to 12 s (200 k-points) on 4 vCPUs (AMD EPYC), summing to 27 s.", "r²SCAN relaxation (12 atoms, 49 k-points, 7 steps): 12 s on 4 vCPUs (AMD EPYC).", "r²SCAN single point with band energies, 3 runs (12 atoms, 49 k-points): from 6 s (bands at 10 k-points) to 21 s (bands at 72 k-points) on 4 vCPUs, summing to 34 s.", "r²SCAN+SOC single point with band energies (12 atoms, 35 k-points, bands at 9 k-points): 7 s on 16 vCPUs (Intel Xeon).", "Together these used 7.7 vCPU-minutes."]}}